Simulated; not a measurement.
{"formula": "ZnCrO4", "space_group": "C2/m", "property": "refractive index and optical absorption", "method": {"name": "r²SCAN by independent particles, moved to HSE06's gap, without excitons, local fields, phonons or spin–orbit coupling", "program": "dft", "known_error": "In our tests on 54 crystals with direct gaps over 1.2 eV, it missed the refractive index measured below the gap by 3% on average, while Abbe numbers were about a quarter too high, and absorption near the edge was often only half the measured."}, "notes": ["The chromate ion also absorbs light below this gap, by an excitation within the ion, so the gap is no edge of absorption. The onsets and the Abbe number are then too high, and the index too low.", "The onsets share the error of HSE06's gap. We have no test on chromates, and in our tests on 35 oxides of other early transition metals with wide gaps, HSE06 lay 1.0 eV above the measured edge of absorption on average.", "Coordinates of k are in the reciprocal axes of the conventional cell.", "The remaining notes are on the crystal's structure and ground state.", "The gap in r²SCAN is typically 20 to 30% too narrow, by our tests."], "structure": {"cell": {"a": 9.915, "b": 9.106, "c": 6.72, "beta": 104.2}, "sites": [["Zn", "4g", 0, 0.1817, 0], ["Zn", "4i", 0.2049, 0, 0.3635], ["Cr", "4h", 0, 0.2553, 0.5], ["Cr", "4i", 0.2757, 0, 0.9103], ["O", "4i", 0.1431, 0, 0.0374], ["O", "4i", 0.2128, 0, 0.6644], ["O", "8j", 0.044, 0.1553, 0.3153], ["O", "8j", 0.1336, 0.3533, 0.6056], ["O", "8j", 0.1358, 0.3518, 0.0223]], "relaxed_in": "r²SCAN", "starting_structure": "a calculated one from the Alexandria database"}, "values": {"refractive_index_at_long_wavelengths": 2.22, "electronic_permittivity": 4.91, "refractive_index_at_589_nm": 2.33, "refractive_index_at_589_nm_by_polarisation": {"at 17° from a": 2.31, "along b": 2.32, "at 32° from c": 2.35}, "birefringence_at_long_wavelengths": 0.041, "birefringence_at_589_nm": 0.036, "abbe_number": 14, "onset_of_direct_absorption_at_1_per_μm_eV": 3.72, "onset_above_band_gap_eV": 0.13, "onset_of_direct_absorption_at_10_per_μm_eV": 3.89, "direct_absorption_at_589_nm_per_μm": 0, "efficiency_of_an_ideal_solar_cell_0.5_μm_thick_by_direct_absorption_percent": 0.6}, "ground_state": {"method": "r²SCAN", "program": "dft", "energy_above_hull_meV_per_atom": 20, "magnetic_order": "none"}, "notes_on_the_results": {"notes": ["Every transition is moved up by 1.13 eV, which makes the least direct gap 3.59 eV, as in HSE06. That is also its band gap.", "The transition across r²SCAN's least direct gap, at the zone-boundary point k = (1, 0, −0.5), is forbidden or nearly so: its Kane energy 2|p|²/m is under 0.01 eV. The first transition at that point whose mean Kane energy is 1 eV or more lies 0.60 eV higher.", "Some polarisation reaches 1 per μm at 3.68 eV, and at 3.83 eV all of them do, a spread of 0.15 eV. The first polarisation lies along b and the last at 37° from c, 90° apart.", "Up to 11 eV, the mean ε₂, smoothed by 0.1 eV, has peaks of 7.4 at 4.5 eV and 8.8 at 6.5 eV.", "The remaining notes are on the crystal's structure and ground state.", "The crystal lies 20 meV per atom above another structure of this formula, one from the Materials Project in space group Cmcm."]}, "run_times": {"this_property": ["HSE06 single point with band energies (24 atoms, 36 k-points, bands at 5 k-points): 30 s on 16 vCPUs (AMD EPYC).", "r²SCAN single point with independent-particle optics (24 atoms, 60 k-points, 187 bands, k·p interpolation between the k-points): 1.8 min on 4 vCPUs (AMD EPYC).", "r²SCAN single point with independent-particle optics (24 atoms, 60 k-points, 1 k-point for the optics, 54 empty bands): 41 s on 4 vCPUs (AMD EPYC).", "Together these used 18 vCPU-minutes."]}}